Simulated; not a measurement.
{"formula": "La(SeO3)F", "space_group": "P-1", "property": "lattice thermal conductivity", "of": {"temperature_K": 300}, "method": {"name": "the phonons' Boltzmann equation with three-phonon, four-phonon and isotope scattering, and wave-like tunnelling between branches, on forces from r²SCAN", "program": "The DFT code, phono3py 4.13 and FourPhonon 1.3, with our own scripts for the force constants", "known_error": "In our tests near 300 K, some in PBEsol, crystals that were too anharmonic for this method or had imaginary modes came out at 0.3 to 4 times the measured value."}, "notes": ["The crystal is taken as perfectly ordered, and any mixing of its elements on one kind of site, as in a solid solution, would usually lower the conductivity, and greatly if their masses differ widely.", "Wavevectors q are in the reciprocal axes of the conventional cell.", "The remaining notes are on the crystal's structure and ground state.", "The gap in r²SCAN is typically 20 to 30% too narrow, by our tests."], "caution": "Some of these results are doubtful; see the notes after them.", "values": {"conductivity_W_per_m_K": null}, "structure": {"cell": {"a": 4.672, "b": 6.799, "c": 7.368, "alpha": 92.66, "beta": 94.56, "gamma": 97.56}, "sites": [["La", "2i", 0.0498, 0.1484, 0.2588], ["Se", "2i", 0.1853, 0.3485, 0.777], ["O", "2i", 0.0375, 0.1845, 0.9262], ["O", "2i", 0.071, 0.5047, 0.2613], ["O", "2i", 0.1242, 0.1807, 0.5913], ["F", "2i", 0.4491, 0.8288, 0.7566]], "relaxed_in": "r²SCAN", "starting_structure": "a guess, made by putting other elements into another crystal's structure, and relaxing or resizing it with learned potentials"}, "ground_state": {"method": "r²SCAN", "program": "dft", "energy_above_hull_meV_per_atom": 57, "magnetic_order": "none"}, "notes_on_the_results": {"notes": ["The conductivity isn't settled, since at 300 K the calculated widths of its phonons are on average 10.0% of their frequencies, and we trust this perturbation theory only up to 8%. Without four-phonon scattering, whose calculated rates are unsure once they are so high, the mean width would be 5.6%. The fitted force constants give no imaginary phonon.", "The solution itself came to 1.13 W/(m K), as a mean over directions. That and the figures below may be far off, and count as no values. In our tests, crystals that were too anharmonic mostly came out at 0.4 to 0.9 times their measured conductivities, but CuI at 4 times. The force constants were fitted to the forces in 142 randomly displaced supercells, with Born charges found by perturbation theory with r²SCAN.", "By direction, the solution came to 1.05 W/(m K) along a, 1.14 along b and 1.26 along c, and its principal values are 0.86, 1.21 and 1.31. The lowest lies 39° from the normal to b and c.", "The heat capacity is 1.75 MJ/(m³ K). In displacements as large as classical thermal motion's, the cubic forces are 18% of the harmonic ones. The strongest bonds set that figure, which says little of a loosely held atom. Over all the modes, most of which carry little heat, the phonons' widths are on average 10.0% of their frequencies, and would be 5.6% without four-phonon scattering. Four-phonon collisions make 41% of the scattering of those that carry the heat.", "Half of the heat is carried by phonons below 44 cm⁻¹, and nine tenths below 456, in a spectrum that reaches 873 and whose widest gap runs from 509 to 646. Half is carried by free paths of over 3.5 nm, in modes that hold 2.4% of the heat capacity. Half is carried by phonons that are faster than 2.7 km/s, and half by those that live longer than 1.3 ps. These medians follow whichever modes still carry the heat, so more scattering can raise them.", "By frequency, in steps of 100 cm⁻¹ from zero, the shares of the heat are 67, 11, 3, 6, 5, 0 and 3%, with 4% above 700. By branch, counted from the lowest at each wavevector, the first 6 carry 22, 25, 11, 5, 2 and 1%, and the other 30 together 35%.", "These are the 8 modes with the largest shares of the heat on this mesh of 693 wavevectors, each with its number of equivalent wavevectors, its frequency, speed and lifetime, and their joint share: branch 1 at q = (1/11, 0, 0), ×2, 2 cm⁻¹, 4.3 km/s, 9.8 ps, 2.4%; branch 2 at q = (1/11, 0, 0), ×2, 7 cm⁻¹, 1.3 km/s, 64 ps, 1.5%; branch 3 at q = (0, 1/9, 0), ×2, 23 cm⁻¹, 3.8 km/s, 8.5 ps, 1.3%; branch 4 at q = (0, 1/9, −1/7), ×2, 40 cm⁻¹, 4.7 km/s, 4.5 ps, 1.1%; branch 2 at q = (1/11, −1/9, 0), ×2, 26 cm⁻¹, 3.8 km/s, 5.1 ps, 0.9%; branch 2 at q = (0, 0, 1/7), ×2, 10 cm⁻¹, 1.6 km/s, 24 ps, 0.8%; branch 1 at q = (0, 0, 1/7), ×2, 6 cm⁻¹, 2.3 km/s, 11 ps, 0.8%; branch 2 at q = (2/11, −1/9, 0), ×2, 29 cm⁻¹, 4.3 km/s, 4.7 ps, 0.7%. The modes nearest Γ also stand for the longer waves that the mesh misses, so their shares, and those of the lowest frequencies, depend on the mesh. The four-phonon rates are sampled at random, so the lifetime and share of a mode that is scattered mostly that way can be far off.", "It would be 62% higher without four-phonon scattering, the same with one isotope of each element, and 1% lower by relaxation times, which treat every collision as resisting the flow. Tunnelling between modes gives 31% of it, or 0.36 W/(m K), which is left out of the shares of the heat above. Our own correction for the longest sound waves, which phono3py's mesh samples poorly, gives 5% of the conductivity. In grains of 100 nm, whose walls scatter every phonon, it is 1.07 W/(m K), or 95% as much. That includes 0.36 W/(m K) of tunnelling, which was calculated again with the walls' scattering added to the modes' widths. Of the heat in those grains, tunnelling aside, half is carried below 48 cm⁻¹ and nine tenths below 471, and the lowest three branches carry 55%. With tunnelling, the conductivity within such a grain is 1.00 W/(m K) along a, 1.07 along b and 1.20 along c. Tunnelling isn't calculated again for the mean values without four-phonon scattering and with one isotope of each element, but is held at 0.36 W/(m K).", "By the fitted force constants, the lowest optical mode at Γ is 36 cm⁻¹, moving the atoms mostly along a, with 45% of its kinetic energy on La, 33% on Se and 17% on O; and the lowest mode of the waves that double the cell, at q = (0, 0, 1/2), is 16 cm⁻¹, moving the atoms mostly along a, with 49% of its kinetic energy on La, 29% on Se and 15% on O. Under 40 cm⁻¹ the fit can be off by tens of cm⁻¹, and can hide a weak instability. A mode can be low because its atoms are heavy, so these shares needn't show which atom is held most loosely.", "At 300 K its phonons are strongly damped. Heat then also shifts their frequencies, which is left out, and can change the value by a third or more.", "A separate calculation of its harmonic spectrum, by frozen waves, found no imaginary mode at its own wavevectors.", "The remaining notes are on the crystal's structure and ground state.", "Another structure of this formula, one from the Materials Project in space group P2_1/c, lies 53 meV per atom below the crystal."]}, "run_times": {"this_property": ["Drawing of randomly displaced supercells: 2 s on 4 vCPUs (AMD EPYC).", "r²SCAN single point, 86 runs: from 9 s (60 atoms, 4 k-points) to 35 s (60 atoms, 2×2×2 k-mesh) on 16 vCPUs (Intel Xeon), summing to 24 min.", "r²SCAN single point, 60 runs: from 21 s (36 atoms, 4 k-points) to 52 s (48 atoms, 4 k-points) on 4 vCPUs (Intel Xeon), summing to 34 min.", "r²SCAN DFPT permittivity and Born charges with their ground state (12 atoms, 40 k-points, further k-points of its own for the field's response): 17 s on 16 vCPUs (Intel Xeon).", "phono3py and FourPhonon, phonon Boltzmann transport with three-phonon scattering and randomly sampled four-phonon processes, after a fit of force constants to given forces (12 atoms, 693 three-phonon q-points): 8.3 min on 16 vCPUs (Intel Xeon).", "Together these used 11 vCPU-hours."]}}